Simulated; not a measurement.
{"formula": "Cs3CaGe2Br9", "space_group": "P-3m1", "property": "effective masses", "method": {"name": "r²SCAN+rVV10 without spin–orbit coupling or phonons, as the bare bands' conductivity masses, averaged over each edge's carriers at 300 K", "program": "The DFT code and BoltzTraP2 26.3.1", "known_error": "In our tests against HSE06 with spin–orbit coupling, r²SCAN's mean masses were 8% off for the electrons of 12 semiconductors and 13% off for the holes of nine, which were mostly too light."}, "notes": ["A carrier's mass is the harmonic mean over directions.", "The distance to the next band is the least at one k-point, among the states within 0.1 eV of the edge.", "The remaining notes are on the crystal's structure and ground state.", "The gap of a halide in r²SCAN+rVV10 is typically 25 to 35% too narrow, by our tests."], "structure": {"cell": {"a": 7.865, "c": 9.633}, "sites": [["Cs", "1a", 0, 0, 0], ["Cs", "2d", "1/3", "2/3", 0.3324], ["Ca", "1b", 0, 0, 0.5], ["Ge", "2d", "1/3", "2/3", 0.8392], ["Br", "3e", 0.5, 0, 0], ["Br", "6i", 0.1694, 0.8306, 0.6703]], "relaxed_in": "r²SCAN+rVV10", "starting_structure": "a calculated one from the Alexandria database"}, "values": {"electron_mass_mₑ": 0.46, "electron_masses_by_direction_mₑ": {"in the ab plane": 0.41, "along c": 0.6}, "electron_density_of_states_mass_mₑ": 0.43, "effective_density_of_conduction_states_at_300_K_per_cm3": 7e+18, "conduction_bottom_at": "Γ", "distance_to_the_next_conduction_band_eV": 0.2, "hole_mass_mₑ": 0.59, "hole_masses_by_direction_mₑ": {"in the ab plane": 0.69, "along c": 0.46}, "hole_density_of_states_mass_mₑ": 0.55, "effective_density_of_valence_states_at_300_K_per_cm3": 1e+19, "valence_top_at": "Γ", "distance_to_the_next_valence_band_eV": 1.28}, "ground_state": {"method": "r²SCAN+rVV10", "program": "dft", "energy_above_hull_meV_per_atom": 23, "magnetic_order": "none"}, "run_times": {"this_property": ["r²SCAN+rVV10 single point with band energies, 5 runs (15 atoms, 18 k-points): from 7 s (bands at 20 k-points) to 24 s (bands at 90 k-points) on 16 vCPUs (Intel Xeon), summing to 93 s.", "BoltzTraP2, band interpolation and Boltzmann transport (15 atoms, 4 bands, 172 irreducible k-points): 4 s on 4 vCPUs (AMD EPYC).", "Together these used 25 vCPU-minutes."]}}